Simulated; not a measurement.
{"material": "amorphous Si₉₁B₉ oxynitride with 85% N", "family": "silicate glasses and oxynitrides", "design": {"base": "Si", "second": "B", "second_percent": 9, "third": null, "third_percent": 0, "fourth": null, "fourth_percent": 0, "nitrogen": 85}, "nominal_atomic_percent": {"B": 3.79, "N": 49.16, "O": 8.68, "Si": 38.37}, "method": "One cell of this glass, which learned potentials quenched from the melt and DFT then relaxed. One cell's values scatter about the glass's. Springs kept the hot anions from pairing. So fast a quench leaves more disorder than a real glass has, and the composition may really crystallise or unmix. VASP then calculated the cells in r²SCAN+rVV10 at one k-point, without spin. A cell counts as relaxed if no force is over 0.15 eV/Å. A learned potential proposes how the ions follow a strain or a field, and directions in which it slides are pinned. That can leave one cell's modulus a fifth too high. The moduli are Voigt's averages, an upper bound. Neighbours are counted within 1.32 times the cation's usual distance to its three nearest anions, and their means are over the cations. The mean bond length averages each kind of bond's median. The formation energy is from the elements' crystals and molecules, whose runs had their own cutoff and k-meshes, with no correction. The electrons' responses are plain r²SCAN's. The spectrum is of independent electrons on a finer mesh, with the empty bands raised by HSE06's shift. Tauc's line is fitted where α is 30,000 to 200,000 per cm, and no gap is given where it ends well below the cells' lowest transitions. The index is at 633 nm, from ε∞ in a finite field, with that spectrum's dispersion.", "check_against_measurements": {"summary": "Against measurements on dense films and bulk glasses of oxides and oxynitrides, this method's mean error, and its root-mean-square error in a change, were: density 1% low and 5% (45 cases); Young's modulus 18% low and 21% (29 cases); index 1% high and 3% (34 cases); dielectric constant κ 3% low and 37% (76 cases); Tauc gap 13% low and 23% (31 cases, and 1 with no value). Over amorphous materials of all sorts, they were 1% high and 2% for 50 bond lengths, and 1% high and 13% for 53 coordination numbers. No formation energy or thermal conductivity was compared.", "properties": {"density": {"bar": "met", "least_change_taken_as_resolved": "12%"}, "Young's modulus": {"bar": "missed, with an error in a change of 21% (23% among films), against a bar of 11% and 64% for predicting no change", "least_change_taken_as_resolved": "26%"}, "refractive index": {"bar": "missed, with an error in a change of 4.1% among films, against a bar of 3.5% and 19% for predicting no change", "least_change_taken_as_resolved": "7%"}, "dielectric constant κ": {"bar": "missed, with an error in a change of 37% (45% among films), against a bar of 15% and 90% for predicting no change", "least_change_taken_as_resolved": "45%"}, "Tauc gap": {"bar": "missed, with an error in a change of 23%, against a bar of 9% and 39% for predicting no change", "least_change_taken_as_resolved": "26%"}, "mean bond length": {"bar": "missed, with an error in a change of 2.7% among films, against a bar of 2% and 22% for predicting no change", "least_change_taken_as_resolved": "4%"}, "mean coordination number": {"bar": "missed, with an error in a change of 13% (15% among films), against a bar of 10% and 69% for predicting no change", "least_change_taken_as_resolved": "17%"}}}, "caution": "Some of these results are doubtful; see the notes after them.", "atoms_in_the_cell": {"B": 4, "N": 50, "O": 9, "Si": 39}, "density_g_per_cm3": 2.841, "youngs_modulus_gpa": 209.717, "mean_coordination": 3.93, "mean_bond_length_angstrom": 1.703, "formation_energy_ev_per_atom": -1.281, "static_dielectric_constant": 7.541, "refractive_index": 1.949, "tauc_gap_ev": 3.943, "bulk_modulus_gpa": 142.531, "shear_modulus_gpa": 83.568, "electronic_dielectric_constant": 3.692, "hse06_gap_between_levels_at_gamma_ev": 3.583, "failures": [], "structure_from_the_learned_potential": {"cubic_cell_side_angstrom": 10.508, "positions_angstrom": {"B": [[9.333, 5.281, 1.676], [8.879, 7.601, 8.699], [4.26, 0.419, 4.638], [7.966, 4.163, 10.495]], "N": [[4.786, 1.693, 4.173], [2.334, 6.483, 2.047], [5.757, 1.17, 9.4], [7.584, 1.106, 3.492], [10.145, 4.122, 8.187], [6.123, 0.988, 1.59], [8.266, 0.057, 9.777], [9.917, 10.046, 7.719], [3.978, 4.389, 3.239], [6.469, 7.923, 0.289], [3.531, 7.883, 5.604], [6.292, 8.023, 5.88], [9.607, 1.862, 1.8], [1.855, 5.727, 7.14], [1.017, 6.542, 10.005], [9.924, 10.066, 3.611], [1.286, 2.04, 6.945], [1.289, 3.874, 2.538], [6.709, 5.637, 2.51], [5.745, 4.398, 4.91], [2.248, 3.581, 8.646], [0.79, 3.936, 5.342], [7.894, 10.168, 5.702], [3.543, 7.753, 10.389], [0.059, 1.751, 9.658], [8.313, 9.707, 1.591], [8.129, 7.954, 3.628], [0.153, 8.053, 1.935], [5.238, 9.093, 8.484], [3.15, 4.898, 0.436], [3.692, 0.111, 10.42], [1.956, 9.08, 3.723], [8.177, 1.871, 7.772], [7.914, 2.747, 10.225], [1.143, 1.54, 3.993], [3.14, 0.266, 5.526], [0.802, 9.579, 10.149], [9.326, 4.36, 0.586], [1.261, 6.429, 4.407], [9.586, 1.438, 5.586], [7.185, 4.628, 7.549], [3.416, 3.125, 6.004], [5.46, 6.656, 8.458], [9.117, 8.068, 10.019], [9.993, 7.073, 7.95], [6.965, 5.156, 10.256], [1.612, 0.719, 1.782], [1.371, 8.467, 6.448], [9.569, 5.268, 3.11], [5.063, 9.844, 4.066]], "O": [[3.594, 0.925, 7.931], [7.767, 5.948, 5.044], [8.471, 3.67, 5.8], [9.325, 8.08, 5.809], [7.724, 7.978, 8.069], [4.005, 2.622, 0.378], [4.98, 6.999, 3.684], [4.847, 4.074, 8.859], [8.604, 6.476, 1.403]], "Si": [[2.734, 4.778, 2.111], [2.587, 6.511, 0.319], [6.991, 6.377, 0.955], [2.932, 1.564, 6.628], [1.056, 10.463, 3.298], [1.453, 7.523, 3.03], [8.108, 6.229, 3.47], [0.811, 2.205, 2.441], [2.058, 4.032, 6.698], [2.094, 10.438, 0.379], [8.591, 3.583, 7.443], [5.009, 7.821, 9.714], [7.401, 1.45, 9.237], [6.084, 5.12, 8.753], [0.556, 5.836, 8.408], [4.572, 0.059, 8.864], [4.985, 8.19, 4.763], [9.261, 8.816, 2.673], [2.476, 9.211, 5.388], [0.493, 2.256, 5.392], [10.04, 0.039, 9.366], [8.023, 0.884, 1.859], [4.417, 3.322, 4.596], [6.156, 7.943, 7.567], [0.765, 2.793, 8.486], [3.548, 3.767, 9.777], [5.926, 0.728, 3.303], [2.048, 6.928, 5.92], [9.539, 2.652, 0.315], [5.35, 5.423, 3.529], [7.159, 4.656, 5.799], [7.83, 9.056, 0.11], [10.313, 8.485, 6.997], [4.946, 1.31, 0.403], [7.864, 8.489, 5.29], [0.55, 4.885, 3.931], [0.197, 7.944, 0.163], [8.776, 0.491, 4.478], [8.83, 0.575, 6.838]]}}, "structure_relaxed_by_dft": {"cubic_cell_side_angstrom": 10.504, "positions_angstrom": {"B": [[9.34, 5.283, 1.671], [8.868, 7.583, 8.697], [4.248, 0.423, 4.638], [7.953, 4.161, 10.501]], "N": [[4.788, 1.7, 4.179], [2.34, 6.487, 2.04], [5.756, 1.167, 9.395], [7.585, 1.092, 3.5], [10.146, 4.118, 8.169], [6.115, 0.999, 1.603], [8.26, 0.045, 9.752], [9.915, 10.034, 7.715], [3.969, 4.395, 3.253], [6.459, 7.923, 0.287], [3.535, 7.881, 5.605], [6.289, 8.004, 5.871], [9.601, 1.882, 1.804], [1.852, 5.715, 7.134], [1.021, 6.533, 10.001], [9.92, 10.063, 3.619], [1.288, 2.049, 6.948], [1.292, 3.874, 2.522], [6.702, 5.622, 2.504], [5.744, 4.401, 4.912], [2.242, 3.581, 8.673], [0.79, 3.928, 5.329], [7.891, 10.15, 5.713], [3.52, 7.779, 10.367], [0.054, 1.747, 9.661], [8.327, 9.713, 1.577], [8.118, 7.957, 3.619], [0.158, 8.051, 1.938], [5.227, 9.091, 8.468], [3.184, 4.913, 0.441], [3.695, 0.115, 10.415], [1.961, 9.075, 3.72], [8.172, 1.871, 7.774], [7.9, 2.739, 10.24], [1.144, 1.537, 3.993], [3.125, 0.272, 5.521], [0.794, 9.572, 10.147], [9.318, 4.366, 0.58], [1.28, 6.418, 4.404], [9.586, 1.432, 5.6], [7.187, 4.628, 7.542], [3.411, 3.129, 6.006], [5.459, 6.656, 8.456], [9.106, 8.045, 10.018], [9.98, 7.055, 7.939], [6.954, 5.156, 10.252], [1.605, 0.724, 1.775], [1.371, 8.46, 6.449], [9.571, 5.274, 3.105], [5.061, 9.846, 4.071]], "O": [[3.588, 0.927, 7.927], [7.766, 5.948, 5.031], [8.464, 3.659, 5.785], [9.338, 8.073, 5.785], [7.725, 7.994, 8.05], [4.01, 2.626, 0.397], [4.982, 6.998, 3.67], [4.845, 4.064, 8.848], [8.592, 6.482, 1.421]], "Si": [[2.738, 4.783, 2.108], [2.593, 6.517, 0.313], [6.981, 6.376, 0.954], [2.934, 1.569, 6.624], [1.054, 10.453, 3.293], [1.461, 7.519, 3.032], [8.106, 6.233, 3.452], [0.811, 2.202, 2.444], [2.037, 4.024, 6.685], [2.097, 10.428, 0.379], [8.587, 3.574, 7.435], [5.0, 7.826, 9.708], [7.4, 1.446, 9.24], [6.079, 5.115, 8.749], [0.558, 5.828, 8.406], [4.568, 0.063, 8.86], [4.984, 8.189, 4.754], [9.259, 8.819, 2.671], [2.476, 9.207, 5.39], [0.491, 2.251, 5.388], [10.033, 0.032, 9.363], [8.037, 0.892, 1.871], [4.415, 3.327, 4.605], [6.152, 7.94, 7.559], [0.766, 2.79, 8.495], [3.551, 3.765, 9.78], [5.926, 0.735, 3.311], [2.054, 6.923, 5.922], [9.533, 2.662, 0.314], [5.349, 5.422, 3.526], [7.164, 4.66, 5.796], [7.826, 9.049, 0.108], [10.307, 8.472, 6.993], [4.948, 1.311, 0.405], [7.865, 8.47, 5.287], [0.552, 4.885, 3.928], [0.193, 7.936, 0.16], [8.774, 0.485, 4.494], [8.822, 0.568, 6.847]]}}, "notes_on_the_results": {"known_limit": "Over the 6 cells of amorphous Si₉₁B₉ oxynitride with 85% N, 2 of the 23 B atoms have only two neighbours. The learned potential's fast quench often leaves such atoms, so boron's coordination here, and the properties that depend on it, needn't be a real glass's."}, "run_times": ["melt and quench on the learned potential PET-MAD-S 1.6 (with VASP's single points, to correct its pressure), 6 runs (97 to 102 atoms): 2,732 to 5,908 s each on 4 vCPUs (AMD EPYC, Intel Xeon).", "r²SCAN+rVV10 relaxation in VASP, 6 runs (97 to 102 atoms): 155 to 363 s each on 16 vCPUs (AMD EPYC, Intel Xeon).", "r²SCAN response to a field in VASP, 4 runs (97 to 102 atoms): 410 to 939 s each on 16 vCPUs (AMD EPYC, Intel Xeon).", "r²SCAN+rVV10 force constants in VASP, 4 runs (97 to 102 atoms): 540 to 729 s each on 16 vCPUs (AMD EPYC, Intel Xeon).", "r²SCAN+rVV10 elastic constants in VASP, 6 runs (97 to 102 atoms): 728 to 966 s each on 16 vCPUs (AMD EPYC).", "HSE06 levels in VASP, 4 runs (97 to 102 atoms): 94 to 132 s each on 16 vCPUs (AMD EPYC, Intel Xeon).", "r²SCAN optical spectrum in VASP, 4 runs (97 to 102 atoms): 319 to 517 s each on 16 vCPUs (AMD EPYC, Intel Xeon)."]}